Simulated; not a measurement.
{"material": "amorphous Al₀.₉Sc₀.₁O₁.₅ on GaN", "family": "amorphous insulators on GaN and silicon carbide", "design": {"channel": "GaN", "host": "Al", "guest": "Sc", "share": 0.1, "nitrogen": 0}, "what": "band alignment of amorphous Al₀.₉Sc₀.₁O₁.₅ on GaN(0001)", "method": "The line-up is the mean of 10 stacks in r²SCAN, and the insulator's edges are the median of 6 vibrating cells in dielectric-dependent PBE0. All were quenched with the learned potential PET-MAD. The channel's edges are HSE06's, with spin–orbit coupling. The code is our DFT code, but for the channel's lattice and spin–orbit shift and the permittivity, which are VASP's. The interfaces are abrupt, with no interlayer. A stack has a gap if r²SCAN gives it over 0.3 eV at its one k-point. The others are averaged in, and the barriers are unsound if they are the majority. VASP is version 6.6.1, in our patched build r9 for the channel, and our patched build r10 for the permittivity. Stacks and cells of the glass are tested by their structures, with limits of our own, and those that fail are left out of the means. A stack fails if no chain of bonds leads through its insulator, if it holds a molecule of N₂, or if it partly crystallised. A cell of the glass fails for either of the last two reasons, and also counts as partly crystallised if neighbouring cations' bond-order vectors q₆ overlap by over 0.5 on average. One with a bond between two anions is also run in r²SCAN on 2×2×2 k-points, and fails unless it has a gap of at least 0.5 eV there. Any that fail several tests are counted under only one. The method's own check against measurements was made without these tests. PET-MAD gives forces in two ways, as the gradient of its energy and by a quicker direct prediction, which needn't agree with it. The glass alone was quenched with the gradient. The stacks, and the glasses in the method's own check against measurements, were quenched with the direct forces. On average, the middles of the stacks' films are 90% as dense as the glass. The optical permittivity is from r²SCAN in VASP.", "check_against_measurements": {"summary": "Barriers for holes were compared with 18 photoemission values from three groups, mostly of simple oxides on GaN. A change of insulator within one group's values was 0.63 eV off, against 1.03 eV for predicting no change, but among the metal oxides alone it was hardly better than predicting no change. Barriers for electrons failed the same check (1.6 eV off, no better than no change), and oxynitrides, the interface's own dipole and the other properties are unchecked.", "properties": {"barrier for holes": {"bar": "missed, with an error in a change of 0.63 eV, where 0.5 was allowed and predicting no change gives 1.03", "least_change_taken_as_resolved": "0.65 eV"}}, "failed": {"barrier for electrons": "an error in a change of 1.63 eV, against a bar of 0.50 and 1.60 for predicting no change"}}, "known_limit": "Against 12 measured cases on GaN and SiC, ten of this method's conduction edges were within about 0.8 eV, as often high as low. MgO's was about 3 eV too low, and that of an oxide of Al and Ti 1.5 eV too high. So a change in the barrier for electrons between insulators was no better than predicting none.", "caveats": ["By our own rule, a cell is partly crystallised if its cations' strongest Bragg peak is over half a perfect crystal's. Glassy ones have 0.15 to 0.4 of it, and some lie between.", "The hybrid's gaps of these glasses can miss those of real films by about 2 eV either way. Silica's is 9.9 eV against a measured 8.9 (Afanas'ev and Stesmans, 2000), and MgO's barriers on GaN are 2.3 eV for holes and 0.1 for electrons, against a measured 1.2 and 2.8 (Supardan and colleagues, 2019)."], "against_photoemission": "This very pair wasn't compared. In the check's Al₂O₃ on GaN, the insulator's conduction edge over the channel's valence edge is 0.13 eV above the median of 3 series of measurements (whose values span 0.8 eV), and the barrier for holes is within 0.1 eV of the median of 2 series of measurements (whose values span 0.8 eV). This design may miss by another amount.", "percent_of_stacks_with_a_gap": 100.0, "channel_gap_ev": 3.154, "values": {"electron_barrier_ev": 2.57, "hole_barrier_ev": 1.335, "insulator_gap_ev": 7.06, "density_g_cm3": 3.151, "optical_permittivity": 2.894}, "standard_errors_of_sampling": {"electron_barrier_ev": 0.104, "hole_barrier_ev": 0.115, "insulator_gap_ev": 0.054, "density_g_cm3": 0.034, "optical_permittivity": 0.023}, "tests_of_the_structures": {"stacks": {"calculated": 10, "passed": 10}, "cells_of_the_glass": {"calculated": 6, "passed": 6}}, "definitions": "The barrier for holes is the channel's valence edge less the insulator's, and that for electrons is the insulator's conduction edge less the channel's. By our own rule, the glass's valence edge passes over one filled level for every 20 anions, which in oxides usually puts it 0.2 to 0.7 eV under the highest, and with nitrogen can put it further. Its conduction edge passes over up to as many empty levels that are spread over fewer than ten atoms.", "run_times": ["r²SCAN and HSE06 on the channel's crystal in our DFT code (4 atoms): 11 s on 16 vCPUs (Intel Xeon).", "melt and quench of the insulator on the channel with PET-MAD, 10 runs (302 atoms): 1,386 to 2,720 s each on 16 vCPUs (AMD EPYC).", "r²SCAN relaxation of the stack in our DFT code, 10 runs (392 atoms): 270 to 1,560 s each on 16 vCPUs (AMD EPYC, Intel Xeon).", "melt, quench and vibrations of the glass with PET-MAD, on its energy's gradient, 6 runs (125 atoms): 2,994 to 4,761 s each on 4 vCPUs (AMD EPYC, Intel Xeon).", "r²SCAN relaxation of the glass in our DFT code, 6 runs (125 atoms): 98 to 219 s each on 16 vCPUs (AMD EPYC).", "levels of the glass in our DFT code, once with HSE06 and twice with dielectric-dependent PBE0, 6 runs (125 atoms): 138 to 210 s each on 16 vCPUs (AMD EPYC)."]}